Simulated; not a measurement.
{"formula": "ZrO2", "space_group": "Pnma", "property": "effective masses", "method": {"name": "r²SCAN without spin–orbit coupling or phonons, as the bare bands' conductivity masses, averaged over each edge's carriers at 300 K", "program": "The DFT code and BoltzTraP2 26.3.1", "known_error": "In our tests against HSE06 with spin–orbit coupling, r²SCAN's mean masses were 8% off for the electrons of 12 semiconductors and 13% off for the holes of nine, which were mostly too light."}, "notes": ["A carrier's mass is the harmonic mean over directions.", "The distance to the next band is the least at one k-point, among the states within 0.1 eV of the edge.", "The remaining notes are on the crystal's structure and ground state.", "The gap in r²SCAN is typically 20 to 30% too narrow, by our tests."], "caution": "The crystal's structure or ground state is in some doubt; see the notes after the results.", "structure": {"cell": {"a": 20.037, "b": 3.264, "c": 4.949}, "sites": [["Zr", "4c", 0.071, 0.25, 0.001], ["Zr", "4c", 0.3101, 0.25, -0.0006], ["O", "4c", 0.1435, 0.25, 0.3045], ["O", "4c", 0.2365, 0.25, 0.6921], ["O", "4c", 0.3851, 0.25, 0.2925], ["O", "4c", 0.4767, 0.25, 0.6861]], "relaxed_in": "r²SCAN", "starting_structure": "a calculated one from the Materials Project"}, "values": {"electron_mass_mₑ": 1.7, "electron_masses_by_direction_mₑ": {"along b": 0.69, "along a": 5.2, "along c": 8.8}, "electron_density_of_states_mass_mₑ": 4.3, "effective_density_of_conduction_states_at_300_K_per_cm3": 2.2e+20, "conduction_bottom_at": "Γ", "distance_to_the_next_conduction_band_eV": 0.0, "hole_mass_mₑ": 2.6, "hole_masses_by_direction_mₑ": {"along c": 2.2, "along a": 2.8, "along b": 2.9}, "hole_density_of_states_mass_mₑ": 2.3, "effective_density_of_valence_states_at_300_K_per_cm3": 8.9e+19, "valence_top_at": "Γ", "distance_to_the_next_valence_band_eV": 0.0}, "ground_state": {"method": "r²SCAN", "program": "dft", "energy_above_hull_meV_per_atom": 105, "magnetic_order": "none"}, "notes_on_the_results": {"notes": ["The remaining notes are on the crystal's structure and ground state.", "The crystal's relaxation moved far from the starting structure.", "The crystal lies 105 meV per atom above another structure of this formula, a measured one (COD 2300296) in space group P2_1/c."]}, "run_times": {"this_property": ["r²SCAN single point with band energies, 5 runs (24 atoms, 30 k-points): from 5 s (bands at 48 k-points) to 64 s (bands at 320 k-points) on 16 vCPUs, summing to 2.7 min.", "r²SCAN single point with band energies (24 atoms, 30 k-points, bands at 14 k-points): 10 s on 4 vCPUs (AMD EPYC).", "BoltzTraP2, band interpolation and Boltzmann transport (24 atoms, 11 bands, 522 irreducible k-points): 18 s on 4 vCPUs (AMD EPYC).", "Together these used 45 vCPU-minutes."]}}